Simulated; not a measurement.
{"formula": "Ba2MnS3", "space_group": "Cmcm", "property": "magnetocrystalline anisotropy and orbital moments", "method": {"name": "r²SCAN with spin–orbit coupling, in the projected form, by second variation", "program": "dft", "known_error": "On insulators with first-row d³ or high-spin d⁵ ions in our tests, it missed the measured anisotropy by up to 0.35 meV per magnetic atom. On eight of those in the DFT code, second variation missed by up to 0.13 meV, which was half of that crystal's measured value, and gave the wrong sign for one with a tiny anisotropy. r²SCAN has no unique form for spins that can tilt. On 60 random magnets with small cells, in the DFT code but with older PAW data and coarser k-meshes, the spin–orbit part in its multicollinear form, which we trust less, differed from the projected form's by a median of 21%, and had the other sign for 6. In the projected form, second variation came within 10% of self-consistent runs for 56 of the 58 of those that had both."}, "notes": ["The anisotropy is for 0 K, and includes the dipolar energy. We haven't tested the orbital moments against measurements.", "An element's sites are numbered as they come in the structure.", "The remaining notes are on the crystal's structure and ground state.", "Without a U, the gap in r²SCAN+rVV10 of a compound with moments on an open d shell can be several times too narrow.", "r²SCAN+rVV10 can choose the wrong magnetic order, or give one to a crystal that really has none."], "structure": {"cell": {"a": 4.259, "b": 13.432, "c": 12.246}, "sites": [["Ba", "4a", 0, 0, 0], ["Ba", "4c", 0, 0.2517, 0.25], ["Mn", "4c", 0, 0.5333, 0.25], ["S", "4c", 0, 0.9366, 0.25], ["S", "8f", 0, 0.3575, 0.5987]], "relaxed_in": "r²SCAN+rVV10", "starting_structure": "a calculated one from the Open Quantum Materials Database"}, "values": {"anisotropy_constant_MJ_per_m3": 0.033, "anisotropy_energy_meV_per_magnetic_atom": 0.037, "easy_axis": "[140]", "hard_axis": "[1 −0.03 0]", "direction_is_clear_of_the_known_error": false, "orbital_moments_μB": {"spins along [140]": {"Mn": 0.007}, "spins along c": {"Mn": 0.005}}}, "ground_state": {"method": "r²SCAN+rVV10", "program": "dft", "energy_above_hull_meV_per_atom": 92, "magnetic_order": "antiferromagnetic"}, "notes_on_the_results": {"notes": ["In the calculated order, spins are opposed in all of the Mn–Mn pairs at 4.26 Å. The real crystal's pattern can be another.", "Spin–orbit coupling is added to the collinear state by second variation. In r²SCAN the spin moments within atomic spheres are Mn ±4.04, S2 ±0.04 μB. Without spin–orbit coupling, and on a rough k-mesh, the gap is about 1.8 eV.", "The easiest direction comes out as [140]. Spins along c cost 0.0365 meV per magnetic atom more, and along [1 −0.03 0], the hardest, 0.0466. The barrier between the first two is K = 0.0334 MJ/m³. K is less than semilocal functionals usually miss by in an insulator, so which direction is easier isn't settled. The order has less symmetry than the crystal, and this is for the domain whose spins are reversed by the shortest step along [1 −1 0] and kept by that along [110].", "In meV per magnetic atom, the energy along c less that along [140] is made of +0.044 from spin–orbit coupling in second variation and −0.007 from the dipolar fields between the atoms (without a sample's shape). Half the change in each element's spin–orbit energy is Ba +0.013, Mn +0.021, S +0.009. That splits what two elements cause together equally between them, and would add up to the first part if second order were exact.", "Orbital moments are means over a site's atoms, projected on orthogonalised (Löwdin) atomic orbitals, in second variation, and positive where parallel to the atom's spin.", "The dipolar part is summed over the spin density of the run without spin–orbit coupling. It leaves out each atom's field on itself, taking an atom to be all the points that lie nearest to it.", "In its projected form, r²SCAN sees the spin density only along the direction that is being tested, so a tilt of the spins away from that direction has no exchange field.", "The finest k-mesh has 96 points, with a smearing of 0.05 eV. The directions are compared by their free energies at that smearing. The PAW data and the cutoff, of 528 eV, are the defaults of the DFT code.", "The remaining notes are on the crystal's structure and ground state.", "The crystal lies 92 meV per atom above another structure of this formula, a measured one (COD 4344297) in space group Pnma."]}, "run_times": {"this_property": ["r²SCAN single point (24 atoms, 12 k-points, spin-polarised): 12 s on 8 vCPUs (Intel Xeon).", "NumPy and SciPy, dipolar sum over the spin density: 11 s on 8 vCPUs (Intel Xeon).", "r²SCAN single point with force-theorem magnetic anisotropy, continued from the converged state, 2 runs (24 atoms, 12 k-points, spin-polarised): 47 s and 2.4 min (96-point k-mesh for the non-self-consistent bands) on 8 vCPUs (Intel Xeon).", "Together these used 29 vCPU-minutes."]}}